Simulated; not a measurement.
{"formula": "Ca2Ir3Sn", "space_group": "R-3m", "property": "orbital make-up of the electronic states", "method": {"name": "r²SCAN, with Löwdin's projections of the states", "program": "our DFT code", "known_error": "In our tests on 61 crystals, our DFT code and VASP agreed within 0.05 eV on a centre and 1 point on a share nine times in ten, but another choice of orbitals often changes a share by 10 to 60% of itself, and typically moves a centre by 0.1 eV, or by 0.3 for an early metal's d and 0.7 for a metal's p."}, "notes": ["Our DFT code projects the states on free atoms' orbitals, made orthogonal by Löwdin's method, and our own script averages over energy, so counts and shares are approximate.", "A shell's centre is the mean energy of the middle 80% of its filled states, over all its element's atoms, and its marks are the means around their 10% and 90% points. Its count includes its share of the bonds, so a formally empty shell has one too.", "Energies are from the Fermi level, and states are counted down to −12 eV, or −17 for Sn 5s and Sn 5p. A shell may have gaps between its marks, so its centre is a mean and needn't be a level. Weight in a distant band can pull a mark far out, and the centre too.", "Densities of states are of both spins, and are converged to about 5%, except beside narrow peaks and in dips. Those at the Fermi level are averaged over about 0.1 eV, so beside a steep edge they take in its tail.", "The rest of the states lies in shells that aren't named, such as most elements' outer s, or in no orbital, as between the atoms. Most metals' empty p shells aren't projected on, so their neighbours' counts and shares take in part of that weight.", "The empty d shell of Ca is projected on for the shares, and not for the counts.", "The d shell of Ca is wide enough to take in part of the neighbours' states, so its weight at the Fermi level can be too high.", "These states are calculated without spin–orbit coupling, which would split Ir 5d and Sn 5p."], "caution": "The crystal's structure or ground state is in some doubt; see the notes after the results.", "values": {"filled_shells": {"Ir 5d": {"electrons_per_atom": 8.3, "centre_eV": -2.34, "lower_mark_eV": -4.4, "upper_mark_eV": -0.5}, "Sn 5s": {"electrons_per_atom": 1.4, "centre_eV": -8.43, "lower_mark_eV": -9.7, "upper_mark_eV": -2.9}, "Sn 5p": {"electrons_per_atom": 3.0, "centre_eV": -3.82, "lower_mark_eV": -6.0, "upper_mark_eV": -1.1}}, "states_at_the_fermi_level_per_eV_per_atom": 0.7, "mean_states_per_eV_per_atom_in_ranges_from_the_fermi_level": {"−1.5 to 0 eV": 0.99, "−0.3 to 0 eV": 1.04, "0 to 0.3 eV": 0.44, "0 to 1.5 eV": 0.5}, "shares_at_the_fermi_level_percent": {"Ir 5d": 71, "Ca 3d": 7, "Sn 5p": 7, "Sn 5s": 2, "the rest": 13}, "states_at_the_fermi_level_per_eV_per_atom_of_its_element": {"Ca 3d": 0.15, "Ir 5d": 0.99, "Sn 5s": 0.088, "Sn 5p": 0.29}}, "structure": {"cell": {"a": 5.559, "c": 12.875}, "sites": [["Ca", "6c", 0, 0, 0.3774], ["Ir", "9d", 0.5, 0, 0.5], ["Sn", "3a", 0, 0, 0]], "relaxed_in": "r²SCAN", "starting_structure": "a calculated one from the Alexandria database"}, "ground_state": {"method": "r²SCAN", "program": "our DFT code", "energy_above_hull_meV_per_atom": 75, "magnetic_order": "none"}, "notes_on_the_results": {"notes": ["Within 1.5 eV of the Fermi level the density of states, per eV and atom and averaged over about 0.1 eV, is highest (1.11) at −0.15 eV. Within 1.5 eV of the Fermi level it is lowest (0.30) at +0.30 eV.", "The remaining notes are on the crystal's structure and ground state.", "Spin–orbit coupling takes the ground state's density of states at the Fermi level from 0.70 to 0.93 per eV per atom. So large a change may come from a sharp peak, and is then unreliable."]}, "run_times": {"this_property": ["Our DFT code, r²SCAN single point with density of states, 2 runs (6 atoms, 8×8×8 k-mesh, 15×15×15 k-mesh for the density of states): 15 to 16 s each on 16 vCPUs (Intel Xeon).", "Of these, the runs added for the analysis of the shells (methods run: r²SCAN) used 4.0 vCPU-minutes.", "Of these, the runs added for the analysis of the Fermi level (methods run: r²SCAN) used 4.3 vCPU-minutes.", "A calculation may also rest on runs that weren't added for it."]}}